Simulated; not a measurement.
{"formula": "Ag6Te2Se", "space_group": "C2/m", "property": "plasma frequency and Fermi velocity", "method": {"name": "r²SCAN", "program": "The DFT code and BoltzTraP2 26.3.1", "known_error": "In our tests on 28 metals, its plasma frequencies missed the measured ones by 13% in the median and were mostly too high, most of all in the magnets Fe and FeSn, at 1.7 and 2.6 times the measured."}, "notes": ["The remaining notes are on the crystal's structure and ground state.", "r²SCAN puts Cu's and Ag's filled d levels too high, so such a compound's gap is typically 0.6 to 1.1 eV too narrow, and can close."], "caution": "Some of these results are doubtful; see the notes after them.", "values": {"plasma_frequency_eV": null, "rms_fermi_velocity_1e5_m_per_s": null, "resistivity_times_mean_free_path_1e-16_ohm_m2": null}, "structure": {"cell": {"a": 14.852, "b": 6.236, "c": 4.807, "beta": 107.61}, "sites": [["Ag", "4g", 0, 0.2439, 0], ["Ag", "8j", 0.1613, 0.2377, 0.7622], ["Te", "4i", 0.3314, 0, 0.7487], ["Se", "2c", 0, 0, 0.5]], "relaxed_in": "r²SCAN", "starting_structure": "a calculated one from the Alexandria database"}, "ground_state": {"method": "r²SCAN", "program": "dft", "energy_above_hull_meV_per_atom": 32, "magnetic_order": "none"}, "notes_on_the_results": {"notes": ["BoltzTraP2 interpolated the bands from 13394 irreducible k-points. The sums over the Fermi surface are at 300 K, without spin–orbit coupling. The plasma frequency is Drude's, unscreened. All electrons are taken to have one mean free path λ, which isn't calculated. Correlations that make electrons heavier are left out. The figures below failed a check, so they are only a guide, and aren't given as values.", "The plasma frequency is 0.35 eV at 8° from the normal to the bc plane, 0.31 along b and 0.19 at 8° from c, with a root mean square of 0.29. The root-mean-square velocity is 3.30 × 10⁵ m/s. On their own k-mesh, these sums have 0.007 states per eV and atom at the Fermi level.", "The resistivity times λ is 1700 × 10⁻¹⁶ Ω m² at 8° from the normal to the bc plane, 1900 along b and 4700 at 8° from c, with a harmonic mean of 2300. A product of over 999 isn't given as a value, since it is only rough, and the k-mesh's noise can make it far too low.", "With under 0.02 states per eV and atom at the Fermi level the sums are unsure, since the k-meshes may miss or misjudge such small pockets of carriers. The valence and conduction bands overlap by next to nothing, if at all, so the number of carriers depends strongly on the temperature.", "These figures aren't quite converged: between the two densest k-meshes that were used, the lowest, the middle and the highest plasma frequency differ by 0.01, 0.01 and 0.02 eV, and their root mean square by 4%.", "A plasma frequency under 0.2 eV may be mostly the k-mesh's noise."]}, "run_times": {"this_property": ["r²SCAN single point with band energies, 29 runs (9 atoms, 224 k-points): from 12 s (bands at 114 k-points) to 51 s (bands at 1,030 k-points) on 16 vCPUs (AMD EPYC), summing to 17 min.", "BoltzTraP2, band interpolation and Boltzmann transport, 4 runs (9 atoms, 3 bands): from 3 s (114 irreducible k-points) to 14 s (2,146 irreducible k-points) on 4 vCPUs (AMD EPYC), summing to 23 s.", "BoltzTraP2, band interpolation and Boltzmann transport, 2 runs (9 atoms, 3 bands): 1.7 min (6,344 irreducible k-points) and 11 min (13,394 irreducible k-points) on 32 vCPUs.", "Together these used 11 vCPU-hours."]}}